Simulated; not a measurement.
{"material": "amorphous Sn₄₄Si₂₉Zn₁₅In₁₂ oxide", "family": "amorphous oxide semiconductors", "design": {"base": "Sn", "second": "Zn", "second_percent": 15, "third": "In", "third_percent": 12, "fourth": "Si", "fourth_percent": 29}, "nominal_atomic_percent": {"In": 4.3, "O": 64.16, "Si": 10.39, "Sn": 15.77, "Zn": 5.38}, "method": "One cell of this glass, which learned potentials quenched from the melt and DFT then relaxed. One cell's values scatter about the glass's. Springs kept the hot anions from pairing. So fast a quench leaves more disorder than a real glass has, and the composition may really crystallise or unmix. VASP then calculated the cells in r²SCAN+rVV10 at one k-point, without spin. A cell counts as relaxed if no force is over 0.15 eV/Å. A learned potential proposes how the ions follow a strain or a field, and directions in which it slides are pinned. That can leave one cell's modulus a fifth too high. The moduli are Voigt's averages, an upper bound. Neighbours are counted within 1.32 times the cation's usual distance to its three nearest anions, and their means are over the cations. The mean bond length averages each kind of bond's median. The formation energy is from the elements' crystals and molecules, whose runs had their own cutoff and k-meshes, with no correction. The electrons' responses are plain r²SCAN's. ε∞ is from our DFT code, by perturbation theory on a 3×3×3 mesh, with the cells as VASP had relaxed them. The ions' part of κ is VASP's, with Born charges from a finite field at one k-point. The spectrum is VASP's, of independent electrons on a 3×3×3 mesh, with the empty bands raised by HSE06's shift. Tauc's line is fitted where α is 30,000 to 200,000 per cm, and no gap is given where it ends well below the cells' lowest transitions. The index is at 633 nm, from our DFT code's ε∞, with that spectrum's dispersion.", "check_against_measurements": {"summary": "Against measurements on dense films and bulk glasses of oxides and oxynitrides, this method's mean error, and its root-mean-square error in a change, were: density 1% low and 5% (45 cases); Young's modulus 18% low and 21% (29 cases); index 1% high and 3% (34 cases); dielectric constant κ 3% low and 37% (76 cases); Tauc gap 13% low and 23% (31 cases, and 1 with no value). Over amorphous materials of all sorts, they were 1% high and 2% for 50 bond lengths, and 1% high and 13% for 53 coordination numbers. No formation energy or thermal conductivity was compared. Those cases had ε∞ from VASP's finite field at one k-point, so the index and κ with our DFT code's ε∞ haven't been compared with measurements.", "properties": {"density": {"bar": "met", "least_change_taken_as_resolved": "12%"}, "Young's modulus": {"bar": "missed, with an error in a change of 21% (23% among films), against a bar of 11% and 64% for predicting no change", "least_change_taken_as_resolved": "26%"}, "refractive index": {"bar": "missed, with an error in a change of 4.1% among films, against a bar of 3.5% and 19% for predicting no change", "least_change_taken_as_resolved": "7%"}, "dielectric constant κ": {"bar": "missed, with an error in a change of 37% (45% among films), against a bar of 15% and 90% for predicting no change", "least_change_taken_as_resolved": "57%"}, "mean bond length": {"bar": "missed, with an error in a change of 2.7% among films, against a bar of 2% and 22% for predicting no change", "least_change_taken_as_resolved": "4%"}, "mean coordination number": {"bar": "missed, with an error in a change of 13% (15% among films), against a bar of 10% and 69% for predicting no change", "least_change_taken_as_resolved": "17%"}}}, "atoms_in_the_cell": {"In": 4, "O": 64, "Si": 11, "Sn": 15, "Zn": 6}, "density_g_per_cm3": 4.898, "youngs_modulus_gpa": 97.368, "mean_coordination": 4.917, "mean_bond_length_angstrom": 1.954, "formation_energy_ev_per_atom": -2.072, "static_dielectric_constant": 9.518, "refractive_index": 1.872, "bulk_modulus_gpa": 75.416, "shear_modulus_gpa": 37.892, "electronic_dielectric_constant": 3.386, "hse06_gap_between_levels_at_gamma_ev": 2.804, "failures": [], "structure_from_the_learned_potential": {"cubic_cell_side_angstrom": 11.054, "positions_angstrom": {"In": [[7.967, 8.042, 1.959], [10.338, 9.717, 6.737], [8.947, 8.122, 10.045], [8.875, 2.112, 6.112]], "O": [[0.79, 0.863, 3.44], [8.921, 7.103, 3.736], [8.901, 8.704, 7.908], [5.588, 0.637, 3.768], [1.247, 4.628, 7.157], [2.461, 5.06, 1.61], [5.281, 4.784, 6.242], [4.886, 10.418, 10.984], [7.656, 4.009, 10.366], [0.258, 3.387, 1.932], [2.412, 8.322, 10.007], [10.923, 8.825, 9.91], [10.578, 7.767, 5.779], [9.752, 5.578, 7.325], [7.247, 1.171, 0.813], [4.926, 1.958, 8.306], [3.169, 6.188, 7.612], [10.794, 0.472, 5.828], [0.81, 6.825, 8.492], [10.371, 2.882, 7.539], [8.926, 0.334, 7.442], [9.464, 9.559, 4.555], [6.553, 5.598, 4.03], [4.563, 6.93, 5.258], [9.29, 3.727, 4.805], [2.364, 0.333, 5.6], [4.642, 9.304, 4.266], [10.97, 0.439, 9.289], [5.585, 5.029, 8.779], [0.263, 6.271, 0.998], [3.059, 7.495, 3.107], [5.247, 7.328, 9.71], [8.343, 0.937, 4.128], [2.5, 8.551, 5.532], [4.298, 8.75, 7.745], [8.785, 10.606, 10.015], [7.166, 8.735, 11.035], [1.886, 2.171, 7.918], [4.831, 10.963, 6.34], [6.994, 10.051, 5.353], [10.218, 1.145, 0.98], [6.342, 10.715, 8.513], [8.745, 2.035, 9.474], [7.876, 3.774, 7.331], [6.684, 7.457, 6.942], [8.164, 6.317, 9.387], [5.754, 3.195, 2.926], [2.078, 4.875, 9.727], [1.142, 9.339, 7.759], [3.136, 10.833, 8.774], [9.632, 8.866, 0.984], [0.297, 8.208, 3.198], [1.001, 2.643, 5.435], [3.142, 2.111, 2.197], [1.693, 2.539, 10.909], [7.47, 6.256, 1.157], [7.5, 9.871, 2.777], [0.571, 5.531, 4.186], [1.503, 11.016, 0.379], [8.265, 3.214, 2.166], [10.283, 3.955, 10.43], [5.288, 4.756, 0.848], [6.669, 1.686, 6.536], [3.932, 4.81, 3.898]], "Si": [[9.391, 0.682, 8.936], [5.461, 10.54, 4.829], [5.104, 5.446, 4.756], [10.168, 8.052, 4.234], [0.858, 3.027, 7.048], [1.032, 1.002, 5.015], [8.129, 10.366, 4.155], [1.128, 8.307, 9.055], [3.612, 8.05, 4.495], [1.904, 5.602, 8.345], [5.698, 0.78, 7.488]], "Sn": [[9.115, 4.323, 8.805], [4.177, 9.097, 9.739], [10.637, 10.37, 0.233], [5.965, 3.497, 7.571], [0.976, 4.537, 0.3], [1.286, 1.644, 1.69], [2.885, 9.976, 6.858], [1.365, 6.568, 2.637], [8.918, 2.677, 0.369], [6.825, 10.648, 10.73], [5.007, 6.729, 7.68], [6.436, 5.702, 10.527], [3.987, 3.867, 2.142], [6.954, 1.693, 2.769], [1.843, 1.098, 9.573]], "Zn": [[10.89, 3.791, 3.745], [8.415, 6.839, 7.347], [8.386, 5.329, 4.502], [7.132, 9.322, 7.327], [0.105, 5.903, 6.026], [6.85, 4.715, 2.202]]}}, "structure_relaxed_by_dft": {"cubic_cell_side_angstrom": 11.036, "positions_angstrom": {"In": [[7.942, 8.026, 1.969], [10.323, 9.702, 6.746], [8.931, 8.088, 10.04], [8.855, 2.104, 6.102]], "O": [[0.778, 0.858, 3.423], [8.909, 7.093, 3.739], [8.888, 8.691, 7.91], [5.585, 0.654, 3.768], [1.251, 4.612, 7.148], [2.449, 5.046, 1.616], [5.269, 4.775, 6.228], [4.874, 10.401, 10.978], [7.631, 3.989, 10.34], [0.233, 3.379, 1.909], [2.417, 8.293, 10.007], [10.902, 8.8, 9.906], [10.568, 7.765, 5.776], [9.737, 5.554, 7.283], [7.238, 1.173, 0.816], [4.91, 1.964, 8.315], [3.163, 6.187, 7.585], [10.786, 0.466, 5.83], [0.804, 6.801, 8.489], [10.353, 2.868, 7.527], [8.895, 0.327, 7.424], [9.447, 9.55, 4.545], [6.554, 5.596, 4.026], [4.56, 6.928, 5.242], [9.265, 3.707, 4.797], [2.371, 0.323, 5.575], [4.621, 9.306, 4.261], [10.955, 0.421, 9.256], [5.57, 5.024, 8.763], [0.261, 6.275, 0.982], [3.056, 7.495, 3.083], [5.252, 7.316, 9.694], [8.335, 0.944, 4.131], [2.488, 8.523, 5.529], [4.298, 8.734, 7.732], [8.771, 10.591, 10.006], [7.152, 8.717, 11.025], [1.884, 2.148, 7.894], [4.819, 10.946, 6.343], [6.978, 10.039, 5.345], [10.198, 1.142, 0.966], [6.331, 10.701, 8.516], [8.737, 2.036, 9.457], [7.856, 3.762, 7.319], [6.678, 7.448, 6.918], [8.161, 6.291, 9.362], [5.744, 3.194, 2.93], [2.098, 4.864, 9.716], [1.147, 9.317, 7.762], [3.137, 10.809, 8.765], [9.617, 8.843, 1.013], [0.31, 8.206, 3.195], [0.996, 2.638, 5.415], [3.121, 2.117, 2.199], [1.687, 2.531, 10.879], [7.487, 6.241, 1.144], [7.475, 9.864, 2.766], [0.575, 5.515, 4.168], [1.494, 10.982, 0.379], [8.265, 3.215, 2.166], [10.27, 3.966, 10.401], [5.264, 4.777, 0.851], [6.649, 1.684, 6.532], [3.92, 4.812, 3.885]], "Si": [[9.374, 0.676, 8.917], [5.444, 10.537, 4.828], [5.097, 5.442, 4.744], [10.154, 8.05, 4.229], [0.858, 3.014, 7.029], [1.032, 0.996, 4.997], [8.112, 10.355, 4.146], [1.129, 8.282, 9.056], [3.602, 8.043, 4.48], [1.908, 5.587, 8.331], [5.678, 0.783, 7.494]], "Sn": [[9.103, 4.316, 8.776], [4.182, 9.075, 9.73], [10.607, 10.343, 0.238], [5.949, 3.495, 7.561], [0.976, 4.533, 0.293], [1.272, 1.635, 1.675], [2.881, 9.952, 6.849], [1.36, 6.561, 2.624], [8.911, 2.69, 0.366], [6.814, 10.63, 10.72], [5.005, 6.724, 7.657], [6.431, 5.689, 10.51], [3.985, 3.864, 2.138], [6.957, 1.702, 2.768], [1.84, 1.084, 9.553]], "Zn": [[10.859, 3.778, 3.728], [8.416, 6.836, 7.327], [8.386, 5.333, 4.531], [7.123, 9.309, 7.314], [0.125, 5.903, 6.009], [6.847, 4.72, 2.202]]}}, "run_times": ["r²SCAN response to a field in our DFT code, 4 runs (98 to 103 atoms): 23 to 34 s each on one H100."]}